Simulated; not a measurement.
{"formula": "LaNi3Ge2", "space_group": "P6_3/mmc", "property": "plasma frequency and Fermi velocity", "method": {"name": "r²SCAN", "program": "The DFT code and BoltzTraP2 26.3.1", "known_error": "In our tests on 28 metals, its plasma frequencies missed the measured ones by 13% in the median and were mostly too high, most of all in the magnets Fe and FeSn, at 1.7 and 2.6 times the measured."}, "notes": ["BoltzTraP2 interpolated the bands from 1536 irreducible k-points. The sums over the Fermi surface are at 300 K, without spin–orbit coupling. The plasma frequency is Drude's, unscreened. All electrons are taken to have one mean free path λ, which isn't calculated. Correlations that make electrons heavier are left out."], "structure": {"cell": {"a": 4.032, "c": 13.778}, "sites": [["La", "2b", 0, 0, 0.25], ["Ni", "2a", 0, 0, 0], ["Ni", "4f", "1/3", "2/3", 0.0725], ["Ge", "4f", "1/3", "2/3", 0.5995]], "relaxed_in": "r²SCAN", "starting_structure": "a calculated one from the Alexandria database"}, "values": {"plasma_frequency_eV": 4.65, "rms_fermi_velocity_1e5_m_per_s": 4.88, "resistivity_times_mean_free_path_1e-16_ohm_m2": 11.6, "lowest_plasma_frequency_eV": 3.77, "highest_plasma_frequency_eV": 5.03, "resistivity_times_mean_free_path_along_best_axis_1e-16_ohm_m2": 9.97, "resistivity_times_mean_free_path_along_worst_axis_1e-16_ohm_m2": 17.4}, "ground_state": {"method": "r²SCAN", "program": "dft", "energy_above_hull_meV_per_atom": 11, "magnetic_order": "none"}, "notes_on_the_results": {"notes": ["The plasma frequency is 5.03 eV in the ab plane and 3.77 along c, with a root mean square of 4.65. On their own k-mesh, these sums have 0.56 states per eV and atom at the Fermi level.", "The resistivity times λ is 9.97 × 10⁻¹⁶ Ω m² in the ab plane and 17.4 along c, with a harmonic mean of 11.6."]}, "run_times": {"this_property": ["r²SCAN single point with band energies, 6 runs (12 atoms, 300 k-points): from 22 s (bands at 224 k-points) to 80 s (bands at 320 k-points) on 4 vCPUs (Intel Xeon), summing to 4.8 min.", "r²SCAN single point with band energies (12 atoms, 300 k-points, bands at 90 k-points): 3 s on one H100 GPU.", "r²SCAN single point with band energies, 3 runs (12 atoms, 300 k-points): from 19 s to 30 s (both of those: bands at 768 k-points) on 16 vCPUs, summing to 72 s.", "BoltzTraP2, band interpolation and Boltzmann transport, 5 runs (12 atoms, 10 bands): from 6 s (90 irreducible k-points) to 22 s (1,536 irreducible k-points) on 4 vCPUs (Intel Xeon), summing to 50 s.", "Together these used 42 vCPU-minutes and 3 s of an H100."]}}